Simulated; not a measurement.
{"formula": "WPdPt6", "space_group": "P4/mmm", "property": "Bader charges", "method": {"name": "r²SCAN, with Bader's analysis of the density", "program": "our DFT code", "known_error": "In our tests on over 100 crystals, our DFT code's and VASP's mean charges of an element differed by 0.01 e in the median, and by about 0.3 e at most, in perchlorates, where our DFT code's match a calculation with all the electrons."}, "notes": ["Sites are numbered by element in the order of the structure's list, and are given only where an element's atoms differ by 0.05 e or more.", "A Bader charge is not an oxidation state: in a salt it's usually smaller, and in an alloy it also counts how the atoms share the space.", "Our own script averages the atoms' charges, and gives any maximum of the density on a bond between two like atoms of a non-metal or metalloid to those atoms.", "Electrons between the atoms, as in an electride, count as an atom's unless the density has a maximum there.", "The values leave out spin–orbit coupling."], "structure": {"cell": {"a": 3.94, "c": 7.839}, "sites": [["W", "1a", 0, 0, 0], ["Pd", "1b", 0, 0, 0.5], ["Pt", "1c", 0.5, 0.5, 0], ["Pt", "1d", 0.5, 0.5, 0.5], ["Pt", "4i", 0, 0.5, 0.2411]], "relaxed_in": "r²SCAN", "starting_structure": "a calculated one from the Alexandria database"}, "values": {"mean_charges_e": {"W": 1.49, "Pd": 0.08, "Pt": -0.26}, "charges_of_unlike_sites_e": {"Pt1": -0.37, "Pt2": -0.13, "Pt3": -0.27}, "mean_basin_volumes_Å3": {"W": 12.2, "Pd": 14.1, "Pt": 15.9}}, "ground_state": {"method": "r²SCAN", "program": "our DFT code", "energy_above_hull_meV_per_atom": 5, "magnetic_order": "none"}, "run_times": {"this_property": ["Our DFT code, r²SCAN single point with Bader charges (8 atoms, 810 k-points): 24 s on 4 vCPUs (AMD EPYC)."]}}